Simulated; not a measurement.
{"property": "core-level binding energies and their shifts (XPS)", "surface": "bare NiAl(110)", "species": "H (hydrogen atom), adsorbed whole. It is bonded to 2 Ni of the surface.", "structure_from": "r²SCAN+rVV10 in our DFT code relaxed it, after a search with a learned potential. It's the lowest structure found in which the adsorbate stays whole, and its reactions, which may lead lower, weren't searched for. In that functional it lies at -2.77 eV from the clean slab and the free adsorbate.", "series": ["Core levels after adsorption of single atoms on bare NiAl(110), changing the element", "Core levels after adsorption of H on bare silicides and aluminides, changing the compound"], "slab": "The slab was cut from the bulk crystal, with 4 atomic layers. The lowest 2 are held at the bulk's places. Here its cell has 32 Ni, 32 Al and H in all, on 0.92 nm², which makes 1.08 of the added species per nm².", "definition": "A binding energy is the energy that takes one electron out of that atom's core shell, with the other electrons relaxed and the nuclei held, as in the main line of an X-ray photoelectron spectrum (XPS). It counts from the Fermi level. For a shift from a gas, the clean face's work function is added. A shift is this line less the other, so that a positive one is a higher binding energy. Its initial-state part is the change in the depth of the shell's Kohn–Sham level without a hole, and its final-state part is the rest, which is negative where the hole is better screened. Satellites, multiplets and vibrations are left out.", "method": "Plane-wave PAW DFT in VASP 6.6.1, in r²SCAN, RPBE and PBEsol, all on that one structure, with a cutoff of 450 eV, real-space projectors, Gaussian smearing of 0.15 eV, a Γ-centred 3×3 mesh, and the Coulomb kernel cut off across the vacuum. The PAW files are Ni, Al_GW and H. Each energy is the difference of two self-consistent total energies, with and without the hole (ΔSCF). The hole is spherical and has no spin, and the rest of the core is frozen. The runs have no spin. The electron goes to the Fermi level. Our own classical correction, for a charge and its mirror image with the calculated dipole, takes out the repulsion of the hole's periodic images. Charges are Bader's, from critic2, and count the hole's own. They're only a rough guide to a shift, since a hole makes its atom's basin swell, and the border between two atoms of one element moves easily. So a species' gain of Bader electrons overstates what the hole draws from the slab, most of all where its atom is bonded to the surface. A bond here is a distance within about 0.4 Å of the sum of two covalent radii.", "scale": "The calculation gives only differences, so each functional is made to match one measured line of each element, which no shift depends on: Ni 2p3/2 at 852.8 eV from the Fermi level in NiAl (as given by Hsu et al., 1988); Al 2p3/2 at 72.7 eV from the Fermi level in aluminium (as given by Preobrajenski et al., 2021).", "known_errors": "Our lab check was on faces of metals, clean and with atoms or small molecules. r²SCAN missed 19 measured shifts of the substrate's own top atoms by 0.07 eV on average, or 20% of their mean size (RPBE by 0.06 eV and PBEsol by 0.06 eV), and by 0.1 at most, and had the right sign in 15 of the 15 of 0.2 eV or more. It missed 34 binding energies by 0.20 eV on average, or 0.05% (RPBE by 0.26 eV and PBEsol by 0.27 eV), and by 0.7 at most. In a change of those from one species or surface to another it missed by 0.29 eV, or 23% of the changes' mean size. That met our own marks. It had no case like this one, with such a species on this sort of substrate, so these values' errors may be larger. The scale of Al is set in a metallic crystal, and carries over to other materials less well. On such scales r²SCAN's binding energies of gases were off from measurements by -0.1 to +0.1 eV for Sn, -1.2 to -0.3 eV for Ti, -1.1 to -0.3 eV for Cr, +0.3 to +0.4 eV for Fe and +0.2 to +0.9 eV for Co (at most 0.3%), and no other element was tested. A distance between such a line and another element's has that error too, and shifts between like compounds should be surer. On the molecules by which we chose the PAW files, r²SCAN's shifts differed on average from those of all-electron PySCF, whose whole core relaxes, by 0.08 eV for Ni (8%; 3 molecules; 0.23 eV in the final-state part alone) and 0.15 eV for Al (6%; 6 molecules; 0.09 eV in the final-state part alone). In tests on Al, Cu or Ru, a line moved by 0.02 eV on average and 0.07 at most with the holes twice as far apart, at the same coverage (6 holes, in PBEsol); by 0.01 eV on average and 0.02 at most with a finer k-mesh (6 holes, in PBEsol); by 0.04 eV on average and 0.14 at most with a cutoff of 600 eV and exact projectors (6 holes, in r²SCAN). At the top of a tall species the holes' distance moved one by 0.11 eV. No thicker slab of a metal was tested. No shift of a surface species from a free molecule was checked against measurements, and such a one also has the error of the face's vacuum level. The lines are for this coverage, and include the field of the species in the other cells. In three PBEsol tests outside metals, a quarter of the coverage moved a line by 0.14 to 0.37 eV, or 14 to 27% of the species' change to the vacuum level. A line also depends on its structure: bonds 0.02 Å shorter moved one molecule's Hf 4f by 0.22 eV.", "substrate": {"about": "Its own lines are of a hole in a supercell of 128 atoms of the bulk crystal, at the slab's calculated lattice. The scales' crystals have lattices of their own, so even a pure metal's line can differ a little from the one that sets its scale.", "binding_energy_eV": {"Ni 2p3/2": {"r²SCAN": 852.87, "RPBE": 852.87, "PBEsol": 852.87}, "Al 2p3/2": {"r²SCAN": 72.42, "RPBE": 72.48, "PBEsol": 72.46}}, "clean_face's_work_function_eV": {"r²SCAN": 4.83, "RPBE": 4.62, "PBEsol": 4.81}, "work_function_with_the_species_in_r²SCAN_eV": 4.77}, "lines": [{"line": "Ni 2p3/2", "atom": "Ni1", "which_is": "surface Ni bonded to H, 6 Al and 4 Ni", "atoms_like_it_with_itself": 2, "bond_lengths_ang": {"H": [1.68], "Al": [2.4, 2.44, 2.49, 2.5, 2.51, 2.52], "Ni": [2.71, 2.8, 2.82, 2.92]}, "height_over_the_clean_face's_outermost_heavy_atom_ang": -0.1, "binding_energy_eV": {"r²SCAN": 852.72, "RPBE": 852.72, "PBEsol": 852.72}, "shifts": [{"from": "the substrate's own line", "eV": {"r²SCAN": -0.15, "RPBE": -0.15, "PBEsol": -0.15}, "initial-state_part_in_r²SCAN_eV": -0.15, "final-state_part_in_r²SCAN_eV": 0.0}], "in_r²SCAN": {"bader_charge_without_and_with_the_hole_e": [-1.42, -0.66], "correction_for_the_hole's_images_already_included_eV": 0.0}}], "agreement_of_the_functionals": {"shifts_whose_sign_they_agree_on": 1, "shifts_whose_sign_they_disagree_on": 0, "their_mean_span": "0.00 eV, or 2% of the shifts' mean size"}, "clean_face's_top_atoms'_binding_energies_in_r²SCAN_eV": ["Ni bonded to 6 Al and 4 Ni, 0.2 Å deep: 852.50", "Ni bonded to 8 Al and 6 Ni, 2.1 Å deep: 852.83"], "structure": {"about": "In Å, with z along the outward normal. The atoms with lines are numbered, and the rest of the species and the slab's nearest atoms follow.", "cell_ang": [[11.43, 0.0, 0.0], [-5.715, 8.082, 0.0], [0.0, 0.0, 17.0]], "atoms": ["Ni1 0.00 0.00 0.00", "H -1.35 -0.27 0.95", "Al -1.35 -0.01 -1.98", "Al 1.50 -0.01 -1.93", "Al -1.35 2.08 0.13", "Al -1.35 -2.10 0.13", "Al 1.50 2.01 0.16", "Al 1.50 -2.02 0.15", "Ni -2.71 0.00 0.00", "Ni 0.07 2.01 -1.96", "Ni 0.07 -2.02 -1.96", "Ni 2.92 -0.01 -0.03"]}, "run_times": ["the ground state of a slab in VASP, in PBEsol and then RPBE and then r²SCAN (65 atoms): 514 s on 16 vCPUs (Intel Xeon).", "a core hole of a slab in VASP, in PBEsol and then RPBE and then r²SCAN (65 atoms): 1,435 s on 16 vCPUs (AMD EPYC)."]}